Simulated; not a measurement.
{"formula": "SrO", "space_group": "Fm-3m", "property": "orbital make-up of the electronic states", "method": {"name": "r²SCAN, with Löwdin's projections of the states", "program": "our DFT code", "known_error": "In our tests on 61 crystals, our DFT code and VASP agreed within 0.05 eV on a centre and 1 point on a share nine times in ten, but another choice of orbitals often changes a share by 10 to 60% of itself, and typically moves a centre by 0.1 eV, or by 0.3 for an early metal's d and 0.7 for a metal's p."}, "notes": ["Our DFT code projects the states on free atoms' orbitals, made orthogonal by Löwdin's method, and our own script averages over energy, so counts and shares are approximate.", "A shell's centre is the mean energy of the middle 80% of its filled states, over all its element's atoms, and its marks are the means around their 10% and 90% points. Its count includes its share of the bonds, so a formally empty shell has one too.", "What a shell has below the lowest energy that is counted, as in the 2s bands of N, O and F, is left out, so its count can be short.", "Energies are from the valence-band top, and states are counted down to −12 eV. A shell may have gaps between its marks, so its centre is a mean and needn't be a level. Weight in a distant band can pull a mark far out, and the centre too.", "The shares of the highest filled and the lowest empty state are means over any states that are degenerate with them. Those within 0.3 eV can differ, since a flatter band nearby can outweigh that state.", "The rest of the states lies in shells that aren't named, such as most elements' outer s, or in no orbital, as between the atoms. Most metals' empty p shells aren't projected on, so their neighbours' counts and shares take in part of that weight.", "The empty d shell of Sr is projected on for the shares, and not for the counts.", "The d shell of Sr is wide enough to take in part of the neighbours' states, so its weight in the filled states can be too high.", "The remaining notes are on the crystal's structure and ground state.", "The gap in r²SCAN is typically 20 to 30% too narrow, by our tests."], "caution": "The crystal's structure or ground state is in some doubt; see the notes after the results.", "structure": {"cell": {"a": 5.16}, "sites": [["Sr", "4a", 0, 0, 0], ["O", "4b", 0.5, 0.5, 0.5]], "relaxed_in": "r²SCAN", "starting_structure": "a measured one from the Crystallography Open Database"}, "values": {"filled_shells": {"O 2p": {"electrons_per_atom": 5.4, "centre_eV": -0.75, "lower_mark_eV": -1.4, "upper_mark_eV": -0.3}}, "shares_within_0.3_eV_of_the_valence_band_top_percent": {"O 2p": 92, "Sr 4d": 5, "the rest": 3}, "shares_within_0.3_eV_of_the_conduction_band_bottom_percent": {"Sr 4d": 98, "O 2p": 1}, "shares_of_the_highest_filled_state_percent": {"O 2p": 97, "the rest": 3}, "shares_of_the_lowest_empty_state_percent": {"Sr 4d": 100}}, "ground_state": {"method": "r²SCAN", "program": "our DFT code", "energy_above_hull_meV_per_atom": 0, "magnetic_order": "none"}, "notes_on_the_results": {"notes": ["The remaining notes are on the crystal's structure and ground state.", "Learned potentials relaxed some other structures of this formula and put them higher, and DFT didn't calculate them, so one may still be lower."]}, "run_times": {"this_property": ["Our DFT code, r²SCAN single point with density of states, 2 runs (2 atoms, 9×9×9 k-mesh, 19×19×19 k-mesh for the density of states): 2 to 4 s each on 4 vCPUs (AMD EPYC).", "Of these, the runs added for the analysis of the shells used 16 vCPU-seconds.", "Of these, the runs added for the analysis of the band edges used 8 vCPU-seconds."]}}